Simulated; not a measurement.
{"film": "amorphous Ga–Zn oxide (Ga:Zn = 1:2)", "defect": "one F in place of an O", "series": "F atoms in place of O in amorphous Ga–Zn oxide (Ga:Zn = 1:2), from site to site", "method": "Plane-wave PAW DFT in our DFT code, at the one k-point (¼, ¼, ¼) and at the film's own fixed lattice. r²SCAN found the structures, with the middle of a smooth cutoff at 330 eV in the searches and then at 540 eV. HSE06, DD-PBE0 and HISS are single points at those structures, at 510 eV. DD-PBE0 has 1/ε∞ = 0.302 of exact exchange, by the film's calculated ε∞, and HISS is a double range-separated hybrid. An even number of electrons was relaxed without spin, and then tested for a lower magnetic state in r²SCAN, but not in the hybrids. \"HSE06, relaxed\" is no single point, but has each structure converged again in HSE06. At each charge DFT relaxed starting structures about the site. Where a first round of those gave a form of the wanted sort, with an even number of electrons, a learned potential proposed more. The lowest form of that sort was taken, which needn't be the lowest in the cell. Where hops were searched, it then settled, step by step, into any lower minimum that it reaches with its charge kept, either over less than 0.2 eV or, if that minimum is no hop away, by a way no higher than its lowest hop. The film wasn't annealed about it. At +1 it's the ion F⁻ at the chosen O's site, or within 2.5 Å of it. At −1, r²SCAN searched for a form that traps two further electrons on metals, of which one lies within 4.2 Å of that site or of the ion. Where there is none, or the level (+1/−1) lies over the conduction edge, it's a shallow donor as far as this search shows, and any such trap is at most metastable. Its starts had the ion at or beside its site, so that form and level are for an ion that has had no time to diffuse away. Parting into a neutral vacancy and a distant ion is often lower, and is estimated apart, where both were calculated. That adds the vacancy's formation energy to that of the added ion that is its cell's lowest in r²SCAN, with no interaction or barrier. Charge 0 wasn't searched, since all three traps of one electron that we tested gave it to the band in a larger cell. A formation energy has the Fermi level at the same method's conduction edge, counts F from ½F₂ and O from ½O₂ at rest, and has Kumagai and Oba's correction for a charge's images. A level (q/q′) is the Fermi level at which those charges' lowest forms tie. Unless they say otherwise, levels are counted from the same method's conduction edge in the perfect cell, with its atoms at rest, so a positive one is in the band. The valence edge is that cell's highest filled level, and a level under it means that the holes would rather be in the band. Two charges' forms may lie at different places, and what is calculated from both then includes the energy of that move. The edges are from a 2×2×2 mesh through Γ. Electrons that spread over more than a quarter of the atoms are the band's, and give no value. Atoms' charges and spins, lengths and harmonic wavenumbers are r²SCAN's, the last with all but the defect's own atoms held. A free energy adds the ideal gases, those atoms' modes and an O₂'s spin states, less the chosen O's three modes for each O of the film that those atoms include or replace, and no other change in the film's vibrations or edges. To see whether the glass itself had relaxed, each of r²SCAN's forms was undone and relaxed, which can miss a gain. A form one hop away wasn't, and may include one. It's the end of a hop that was recorded, and others may end lower. In, Ga and Zn count as bonded to O, F or N within 2.65, 2.35 and 2.5 Å, and to Cl within 0.35 more. Two anions are bonded within 2.1 Å, or 2.3 with Cl. A metal's count of O leaves out an added O₂. Its bond to O is broken or made if it passes that length by 0.15 Å on both sides. Coordinates are in Å from the middle of the defect's anions, or from the O that has most of a lone hole, as are a form's distances to the chosen site and to other forms. The film's change leaves out any atom that is added or taken out, with its bonds.", "film's_making": "The film is modelled by 7 cubic, periodic and stoichiometric cells of 156 atoms, with no surface and no hydrogen of their own. A learned potential cooled each from a melt, at 30 K/ps from 1,900 to 700 K, at no pressure. Most compositions were cooled more slowly, but those like this one then tend to crystallise. 1 more of this film's cells was dropped for beginning to crystallise. r²SCAN relaxed the cells to zero pressure, though a cube keeps a shear stress of about 1 GPa, and aged them: it put a vacancy (neutral, and +2) or a proton at each O, or a hydride beside each metal atom, relaxed, undid that and relaxed again, and kept any form that was over 0.04 eV lower with no O–O or metal–metal bond. A wider search can still find lower ones. A sputtered or ALD film isn't made so, and its structure may differ.", "known_errors": "At 30 sites of ten such defects in three compositions, r²SCAN's search was repeated with up to twice the starts and other random shakes. Of their 55 forms, 51 kept their energy within 0.05 eV. The other four differed by 0.3 to 0.5 eV (20 to 35% of r²SCAN's mean gap), two each way, so a search can miss a lower form. The two that fell were among the five traps beside F or Cl, so the level (+1/−1) may well be too high, there by 0.15 eV. In cells four times as large, relaxed again in r²SCAN at the lower cutoff and with no new search, 55 formation energies moved by 0.13 eV, and 39 levels by 0.12 (root mean squares; both about 9% of that gap). Those of charged added O, of two holes and of two trapped electrons moved by up to 0.5. At the same structures, 16 r²SCAN levels differed in VASP by 0.04 eV, and 47 formation energies by 0.08 (root mean squares; 3 and 6% of that gap). From each method's conduction edge, 27 two-electron levels of added O, and of N, F or Cl in an O's place, lay on average 0.60 eV higher in r²SCAN than in the RPA with G₀W₀'s edge, and 0.42 higher in HSE06 (20 and 14% of G₀W₀'s gap). DD-PBE0's and HISS's differed from the RPA's by 2 and 4% of it (root mean squares).", "lab_check": "No energy or level of this defect in an amorphous film was compared with a measurement, so those and their trends with composition are unchecked. In crystals, the enthalpies of making ZnF₂ and GaF₃ from their metals' oxides and F₂, with O₂ given off, were compared with measured ones, at 298 K and with r²SCAN's harmonic modes. HSE06's were 2.5% off (0.05 eV for each F; a root mean square), within our bar of 0.2 eV, r²SCAN's and DD-PBE0's 3%, and HISS's 6%. In crystalline In₂O₃ and ZnO, r²SCAN's search found no form that traps further electrons. That agrees with measured films of In₂O₃ and (Mg,Zn)O, in which F is a shallow donor, though most of their F gives no carrier. HSE06's gap of amorphous InGaZnO₄ is 21% under measured ones, and DD-PBE0's and HISS's are 8 to 9% over.", "cell": {"atoms": "Ga24 Zn48 O84", "side_Å": 12.61, "film's_density_g/cm³": 5.14}, "site": "cell 3, site 124 (GaZn3), an O that was chosen at random, apart from its cell's others", "that_O_in_the_perfect_film": {"its_metals_(and_how_many_O_each_has)": "Ga at 1.87 Å (4 O), Zn at 1.99 Å (4 O), Zn at 2.20 Å (4 O), Zn at 2.21 Å (4 O)", "Bader_charge_e": -1.29, "electron's_potential_energy_over_the_mean_at_O_eV": -0.26, "atoms_within_3.5_Å_of_it_xyz": "O 0.00 0.00 0.00; Ga 0.11 -0.98 -1.59; Zn 0.48 0.17 1.92; Zn -1.97 -0.06 0.99; Zn 2.02 0.82 -0.38; O 1.79 -0.27 -2.08; O -1.16 -0.83 2.54; O 0.17 2.22 2.00; O 0.36 -2.77 -1.07; O -0.09 1.86 -2.64; O -0.96 -0.85 -3.07; O -2.55 1.75 1.51; O 2.08 2.78 -0.32"}, "cell's_gap_eV": {"r²SCAN": 1.33, "HSE06": 2.56, "DD-PBE0": 3.78, "HISS": 3.45, "HSE06, relaxed": 2.59}, "calculated_static_permittivity_in_the_correction": 10.6, "charges": [{"charge": "+1", "starting_structures": "27", "it_is": "a fluoride ion", "its_anions": [{"atom": "F", "its_metals_(and_how_many_O_each_has)": "Ga at 1.86 Å (3 O), Zn at 2.15 Å (3 O)", "Bader_charge_e": -0.79}], "from_the_chosen_site_Å": 0.67, "film's_change": {"furthest_move": "Zn by 0.58 Å", "move_over_0.5_Å": "2 Zn", "bonds_broken": "2 Zn–O", "bonds_made": "1 Zn–O"}, "atoms_within_3.5_Å_xyz": "F 0.00 0.00 0.00; Ga 0.63 -0.85 -1.53; Zn -1.62 0.06 1.40; Zn 0.92 0.69 2.40; O 0.92 -2.55 -0.89; O 2.28 -0.03 -1.79; O -0.54 -0.55 2.80; O -0.43 -0.65 -2.97; O -2.23 1.67 -1.51; O 0.70 2.50 1.91; O -3.12 -0.69 0.55; O 0.42 2.14 -2.44; O -1.98 1.96 1.75; Zn 3.03 1.30 -0.51; Zn -1.90 2.93 0.01", "its_own_atoms'_wavenumbers_cm⁻¹": [459, 183, 153], "formation_energy_eV": {"r²SCAN": -0.57, "HSE06": -0.38, "DD-PBE0": 0.04, "HISS": -0.24, "HSE06, relaxed": -0.35}, "of_which_the_images'_correction_in_r²SCAN_eV": 0.13, "to_add_for_a_free_energy_eV": {"against": "1 bar of F₂ and 0.2 bar of O₂", "100 °C": -0.06}}, {"charge": "−1", "starting_structures": "43, of which 8 shared their charge with a band, or had no bond to hold it", "it_is": "a fluoride ion, with two electrons trapped near it", "its_anions": [{"atom": "F", "its_metals_(and_how_many_O_each_has)": "Ga at 1.86 Å (3 O), Zn at 2.09 Å (3 O)", "Bader_charge_e": -0.81}], "trapped_electrons": {"of_the_highest_filled_level": "Zn with 3 O has 24% (and gains 0.53 e), Zn with 3 O has 24% (and gains 0.52 e)", "closest_of_those_metals": "Zn–Zn at 2.37 Å, against 2.84 in the perfect film"}, "from_the_chosen_site_Å": 1.56, "film's_change": {"furthest_move": "O by 0.51 Å", "move_over_0.5_Å": "1 O"}, "atoms_within_3.5_Å_xyz": "F 0.00 0.00 0.00; Ga 1.34 -0.55 -1.16; Zn -0.89 0.48 1.83; O -2.49 -0.27 1.07; O 1.65 -2.22 -0.37; O 0.44 -0.55 -2.72; O -1.65 2.11 -1.11; Ga -2.74 0.76 -0.54; Zn -2.31 -2.03 0.05; O -0.80 -2.76 1.45; Zn 1.85 0.83 2.51; O 0.17 -0.17 3.23; O 2.96 0.33 -1.35; Zn -1.28 -1.41 -2.66; O 1.06 2.42 -1.93; O -2.83 -0.76 -1.56; Ga 0.18 -3.33 -0.04; O -1.09 -3.01 -1.37", "its_own_atoms'_wavenumbers_cm⁻¹": [478, 197, 140], "trapped_electrons'_Kohn–Sham_level_from_the_conduction_edge_eV": {"r²SCAN": -0.12, "HSE06": -0.64, "DD-PBE0": -1.63, "HISS": -1.02, "HSE06, relaxed": -0.74}, "formation_energy_eV": {"r²SCAN": -0.16, "HSE06": -0.36, "DD-PBE0": -0.84, "HISS": -0.62, "HSE06, relaxed": -0.38}, "of_which_the_images'_correction_in_r²SCAN_eV": 0.11, "to_add_for_a_free_energy_eV": {"against": "1 bar of F₂ and 0.2 bar of O₂", "100 °C": -0.06}}], "between_the_charges'_forms_in_r²SCAN_Å": {"+1 and −1": 0.9}, "levels_from_the_conduction_edge_eV": {"(+1/−1)": {"r²SCAN": 0.21, "HSE06": 0.01, "DD-PBE0": -0.44, "HISS": -0.19, "HSE06, relaxed": -0.02}}, "stablest_of_these_charges_at_the_conduction_edge,_before_any_hop": {"r²SCAN": "+1", "HSE06": "+1", "DD-PBE0": "−1", "HISS": "−1", "HSE06, relaxed": "−1"}, "those_methods_agree_on_it": false, "formation_energy_of_this_site's_bare_vacancy,_before_any_settling_elsewhere,_by_charge_eV": {"+2": {"r²SCAN": 4.36, "HSE06": 4.66, "DD-PBE0": 5.69, "HISS": 5.51, "HSE06, relaxed": 4.71}, "0": {"r²SCAN": 3.6, "HSE06": 3.38, "DD-PBE0": 3.42, "HISS": 3.55, "HSE06, relaxed": 3.37}}, "energy_of_filling_it_from_½F₂,_with_electrons_at_the_conduction_edge_eV": {"from charge 0 to +1": {"r²SCAN": -4.17, "HSE06": -3.76, "DD-PBE0": -3.37, "HISS": -3.79, "HSE06, relaxed": -3.73}, "from charge +2 to +1": {"r²SCAN": -4.93, "HSE06": -5.03, "DD-PBE0": -5.65, "HISS": -5.75, "HSE06, relaxed": -5.06}}, "if_it_parts_into_that_vacancy_and_a_distant_ion": {"added_ions_compared_in_this_cell": 2, "formation_energy_of_the_lowest_at_−1_eV": {"r²SCAN": -3.66, "HSE06": -3.71, "DD-PBE0": -4.31, "HISS": -4.38, "HSE06, relaxed": -3.72}, "its_sum_with_the_neutral_vacancy's_eV": {"r²SCAN": -0.06, "HSE06": -0.33, "DD-PBE0": -0.89, "HISS": -0.83, "HSE06, relaxed": -0.35}, "that_sum_over_the_searched_form_at_−1_eV": {"r²SCAN": 0.1, "HSE06": 0.03, "DD-PBE0": -0.05, "HISS": -0.21, "HSE06, relaxed": 0.04}, "level_(+1/−1)_with_that_sum,_from_the_conduction_edge_eV": {"r²SCAN": 0.26, "HSE06": 0.03, "DD-PBE0": -0.47, "HISS": -0.3, "HSE06, relaxed": 0.0}}, "notes": ["At charge −1, in r²SCAN, the highest filled level lies over the conduction edge or within 0.3 eV of it, so in a larger cell the band may take its electrons.", "In r²SCAN and HSE06 it's a shallow donor here, unless the ion can leave its site behind, and this form at −1 is at most metastable."], "note_on_the_runs": "A run of rough relaxations has up to four, with the time of all and the steps of the longest.", "run_times": ["rough r²SCAN relaxations of a search, in our DFT code, 23 runs (156 atoms): 56 to 1,268 s each on 4 vCPUs (AMD EPYC, Intel Xeon).", "relaxations with a learned potential, and not DFT, 2 runs (156 atoms): 5 to 6 s each on one shared H100.", "r²SCAN relaxation and single point, in our DFT code, 3 runs (156 atoms): 153 to 754 s each on 8 vCPUs (AMD EPYC, Intel Xeon).", "single points in HSE06, DD-PBE0, HISS, with the search for lower states, in our DFT code, 3 runs (156 atoms): 37 to 38 s each on one H100.", "HSE06 relaxation and single point, in our DFT code, 3 runs (156 atoms): 20 to 29 s each on one H100.", "r²SCAN force constants by finite differences, in our DFT code, 3 runs (156 atoms): 138 to 232 s each on 8 vCPUs (AMD EPYC).", "the molecule F₂ in each method, with its modes, in our DFT code (2 atoms): 195 s on 8 vCPUs (AMD EPYC).", "the molecule O₂ in each method, in our DFT code (2 atoms): 43 s on one H200.", "single points in r²SCAN, HSE06, DD-PBE0, HISS, with the search for lower states, in our DFT code (156 atoms): 112 s on one H100.", "single points in HSE06, with the search for lower states, in our DFT code (156 atoms): 38 s on one H100."]}